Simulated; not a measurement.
{"formula": "AgGa3As2Se2", "space_group": "P-4m2", "property": "point defect", "of": {"defect": "Mg on Ga's site", "site": ["Ga", "2f", 0.5, 0.5, 0.2637]}, "method": {"name": "HSE06 supercell at one k-point, with the atoms held where r²SCAN left them after a search in PBEsol, and corrected for its size", "program": "VASP 6.6.1, with our DFT code for the band gap and the permittivities, and pydefect 0.10.1 for the correction", "known_error": "Only two deep acceptors' levels were checked, which were 0.06 and 0.13 eV deeper than measured."}, "notes": ["Only the nearest neighbours are listed, so longer bonds may be left out.", "A shallow level's depth isn't the hybrid's own, since the model takes its mass and permittivity from the study in r²SCAN.", "The remaining notes are on the crystal's structure and ground state.", "r²SCAN puts Cu's and Ag's filled d levels too high, so such a compound's gap is typically 0.6 to 1.1 eV too narrow, and can close."], "caution": "Some of these results are doubtful; see the notes after them.", "structure": {"cell": {"a": 3.992, "c": 11.979}, "sites": [["Ag", "1a", 0, 0, 0], ["Ga", "1d", 0, 0, 0.5], ["Ga", "2f", 0.5, 0.5, 0.2637], ["As", "2g", 0, 0.5, 0.3815], ["Se", "2g", 0, 0.5, 0.855]], "relaxed_in": "r²SCAN", "starting_structure": "a calculated one, made by putting other elements into a structure from the Materials Project or the Crystallography Open Database and relaxing it with the learned potential PET-OMat"}, "values": {"host_band_gap_eV": 0.94, "stable_charges": [0, -1], "transition_levels": [{"charges": "0/-1", "above_valence_band_eV": 0.05, "below_conduction_band_eV": 0.89, "kind": "shallow acceptor"}]}, "ground_state": {"method": "r²SCAN", "program": "our DFT code", "energy_above_hull_meV_per_atom": 16, "magnetic_order": "none"}, "notes_on_the_results": {"notes": ["Charges from +1 to −1 were calculated, in a supercell of 64 atoms whose images lie 11.3 Å apart. There, at one mean-value k-point, away from Γ, VASP relaxed seven defect structures with PBEsol, and then, with r²SCAN, the best at each charge that the defect held. A relaxation stops, often at its first step in the second functional, once it is predicted to gain under 4 meV more in the first or 8 meV in the second, and that gain is counted. One that runs out of steps may have up to 50 meV left. The size correction (after Kumagai and Oba) uses a static permittivity of 10.4 to 11.9 by axis, from our DFT code's perturbation theory with r²SCAN. That functional gives this crystal a direct gap of only 0.45 eV, so the permittivity is a rough one, from a coarse k-mesh that avoids the points of high symmetry. Of two sites it is on the one that is lowest at a charge of −1, by 0.60 eV in PBEsol. Its other charges were started only there, and on another site its levels may differ.", "VASP then ran HSE06 on two of the defect's structures and on the perfect cell, with the atoms held. Those are the states that were stable in r²SCAN or might become so, and the hybrid hasn't tested any other charge. The valence-band top is the perfect cell's highest level, moved by r²SCAN's step from its k-point to the true top, and the gap of 0.9 eV is HSE06's by our DFT code.", "As the Fermi level rises through the gap, the defect's charge goes from 0 to −1. (0/−1) is shallow: no deeper state of its hole was found, and a hydrogen-like model with a calculated band mass of 0.5 free-electron masses binds it by roughly 0.053 eV. No positive state was found to be stable in the gap.", "Counting from the valence-band top, the study from r²SCAN's energies, in the same gap, has (0/−1) shallow, about 0.053 eV from the valence-band top by a hydrogen-like model.", "At a charge of −1, it has 2 Se at 2.53 Å and 2 As at 2.58 Å, where Ga had 2 As at 2.44 Å and 2 Se at 2.45 Å, and lies 0.3 Å off the site.", "In HSE06 some of the charge is in a band at a charge of 0, so that state is left out.", "These further numbers aren't settled. A state at a charge of 0 isn't counted, since some of the charge is in a band. If it is counted, then by HSE06's own states, at 0 and −1, (0/−1) lies 0.08 eV above the valence-band top. The energy of so spread a hole depends on the cell. At its one k-point, the perfect crystal's highest filled level lies 0.11 eV below the valence-band top, and the hole gains up to 0.09 eV by exchange with itself."]}, "run_times": {"this_property": ["Our DFT code, r²SCAN single point (8 atoms, 50 k-points): 8 s on 4 vCPUs (AMD EPYC).", "Our DFT code, HSE06 single point with band energies (8 atoms, 147 k-points, bands at 1 k-point): 65 s on 16 vCPUs (AMD EPYC).", "Our DFT code, HSE06 single point (8 atoms, 147 k-points): 44 s on 16 vCPUs (AMD EPYC).", "Our DFT code, r²SCAN single point with band energies (8 atoms, 150 k-points, bands at 4 k-points): 10 s on 4 vCPUs (AMD EPYC).", "Our DFT code, r²SCAN DFPT permittivity and Born charges with their ground state (8 atoms, 50 k-points): 4.7 min on 4 vCPUs (AMD EPYC).", "Our DFT code, r²SCAN DFPT Γ-point phonons with their ground state (8 atoms, 50 k-points): 18 min on 4 vCPUs (AMD EPYC).", "pydefect, finite-size charge corrections, 7 runs: 2 to 4 s each on 4 vCPUs, summing to 21 s.", "Its runs, timed or not, include those on the perfect crystal, and the semilocal search for the defect's structures."]}}